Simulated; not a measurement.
{"formula": "CaPd4Zn2Al", "space_group": "R-3m", "property": "plasma frequency and Fermi velocity", "method": {"name": "r²SCAN", "program": "The DFT code and BoltzTraP2 26.3.1", "known_error": "In our tests on 28 metals, its plasma frequencies missed the measured ones by 13% in the median and were mostly too high, most of all in the magnets Fe and FeSn, at 1.7 and 2.6 times the measured."}, "notes": ["BoltzTraP2 interpolated the bands from 438 irreducible k-points. The sums over the Fermi surface are at 300 K, without spin–orbit coupling. The plasma frequency is Drude's, unscreened. All electrons are taken to have one mean free path λ, which isn't calculated. Correlations that make electrons heavier are left out."], "values": {"plasma_frequency_eV": 5.89, "rms_fermi_velocity_1e5_m_per_s": 7.44, "resistivity_times_mean_free_path_1e-16_ohm_m2": 11.3, "lowest_plasma_frequency_eV": 4.82, "highest_plasma_frequency_eV": 6.36, "resistivity_times_mean_free_path_along_best_axis_1e-16_ohm_m2": 9.58, "resistivity_times_mean_free_path_along_worst_axis_1e-16_ohm_m2": 17.8}, "structure": {"cell": {"a": 4.318, "c": 24.513}, "sites": [["Ca", "3a", 0, 0, 0], ["Pd", "6c", 0, 0, 0.1317], ["Pd", "6c", 0, 0, 0.4012], ["Zn", "6c", 0, 0, 0.2421], ["Al", "3b", 0, 0, 0.5]], "relaxed_in": "r²SCAN", "starting_structure": "a calculated one from the Alexandria database"}, "ground_state": {"method": "r²SCAN", "program": "dft", "energy_above_hull_meV_per_atom": 62, "magnetic_order": "none"}, "notes_on_the_results": {"notes": ["The plasma frequency is 6.36 eV in the ab plane and 4.82 along c, with a root mean square of 5.89. On their own k-mesh, these sums have 0.40 states per eV and atom at the Fermi level.", "The resistivity times λ is 9.58 × 10⁻¹⁶ Ω m² in the ab plane and 17.8 along c, with a harmonic mean of 11.3."]}, "run_times": {"this_property": ["r²SCAN single point with band energies, 2 runs (8 atoms, 392 k-points): 15 s (bands at 66 k-points) and 23 s (bands at 169 k-points) on 4 vCPUs (AMD EPYC).", "r²SCAN single point with band energies, 3 runs (8 atoms, 392 k-points): from 9 s (bands at 438 k-points) to 15 s (bands at 320 k-points) on 16 vCPUs (AMD EPYC), summing to 34 s.", "BoltzTraP2, band interpolation and Boltzmann transport, 3 runs (8 atoms, 5 bands): from 14 s (66 irreducible k-points) to 17 s (169 irreducible k-points) on 4 vCPUs (AMD EPYC), summing to 47 s.", "Together these used 15 vCPU-minutes."]}}